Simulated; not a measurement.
{"step": "HCOOH* → HCOO* + H*", "covered_by": "(Cp)*, 3 in the cell, or 1.8 a nm²", "abbreviations": {"Cp": "cyclopentadienyl, C5H5"}, "face": "Ru(10-15)", "about": "Part of a network of reactions for the thermal atomic layer deposition of Ru on itself. The slab was cut from the crystal at rev-vdW-DF2's lattice (a = 2.711, c = 4.276 Å), and is 7.2 Å thick, with its lowest 50% of atoms held. It has narrow (0001) terraces, between steps of both close-packed sorts. In rev-vdW-DF2's tests of this slab with Cl, CO and an adatom, a finer k-mesh than the energies' moved an energy of adsorption by up to 0.01 eV (0.6%), a wider cell (where the site was the same) by 0.01 eV (0.6%), and more held layers by 0.13 eV (7.0%), where the percentages are of those energies' mean size.", "method": "Plane-wave PAW DFT in our DFT code. rev-vdW-DF2 made the structures and vibrations, from starts that learned potentials proposed, and r²SCAN+rVV10, optB88-vdW and RPBE are single points on those structures. optB88-vdW is close kin to rev-vdW-DF2, so their agreement shows little. RPBE has no dispersion, so it binds large fragments too weakly, to the slab and to each other. A star marks what is adsorbed. Energies are electronic, with no zero-point energy unless they say so. PET-MAD ran with D3 dispersion. The slab is Ru100, with its lowest 50 atoms held, in a cell of 1.69 nm² by 25 Å, with a dipole correction. Its k-mesh is 2×2 shifted for structures and 2×2 shifted for energies, which are extrapolated from a Gaussian smearing of 0.2 eV. Each energy had a search for lower electronic states. rev-vdW-DF2's also tested for a magnet, and the other methods have spin only where it found one. In a bond or a structure the slab's atoms are marked (s) and the layer's (l), and z is from the slab's highest atom under the layer alone. Atoms count as bonded within 1.22 times the sum of their covalent radii plus 0.1 Å, and hollows of different stacking aren't told apart. Wavenumbers are with the slab held still, so by the reduced mass the stretch of a bond to one of its atoms is too low, by up to about half where that atom is much the lighter. The layer is held still too, so the stretch of a heavy atom's bond to one of its light atoms can be several times too low. The layer's copies are spectators, and whatever the equation names is added to them. Every structure has that same count, which stay whole on the slab but are arranged anew, and its energy is taken against the layer alone, as its own search arranged it, which needn't be the lowest way. What is added can squeeze the spectators into the rest of a small cell, which can cost more than on a wide face at this coverage. Only a metal atom that is added, bare or in a complex, may bond to spectators, and not if one of its ligands is their like. Any other bond to one counts as another species, and so as another step. Whether such a layer would form, or last at a process's temperature, isn't tested here. Each reactant and product is at its lowest found, in a cell of its own with the whole layer.", "the_layer_alone_in_rev-vdW-DF2": {"copies_by_their_bonds": {"C to 1 Ru (×4); C to 2 Ru": 2, "C to 1 Ru (×5)": 1}}, "search": "The learned potential PET-MAD began 18 scans and 40 guesses with the bonds half made, tried tops in 112 further arrangements of the spectators, and refined the lowest. DFT tried 3 of its lowest paths, and a lower one may exist. Moves between sites, of the spectators too, are taken to be faster than the step.", "known_errors": ["Against 15 barriers of small molecules on Ru, Rh, Ir and NiAl, derived from measurements (three are those of functionals that match molecular beams, one of them RPBE), the mean absolute error was 0.41 eV (46% of the mean size) in rev-vdW-DF2, 0.50 (55%) in r²SCAN+rVV10, 0.35 (39%) in optB88-vdW and 0.16 (18%) in RPBE. On average rev-vdW-DF2 put the 7 from the gas 0.56 eV (77%) too low, the 5 splittings on the surface 0.29 eV (31%) too low and the 3 recombinations 0.28 eV (22%) too high. In rev-vdW-DF2, 29 differences between them of over 0.2 eV (0.87 on average) were 58% off, and 86% had the right sign. So rev-vdW-DF2 missed our pass mark (0.2 eV and 25%, with differences under 50% off and 85% right in sign). RPBE met it. Trends between faces are barely tested. No measured case had a halogen, a precursor or a large ligand, or was on Mo or a silicide.", "That check is of clean faces. Among spectators only two values were checked, water's binding among O on Ru and CO's barrier to burning among O on Rh (with 0.44 of a layer, against the measured 0.5), and the mean absolute error was 0.18 eV (20% of the mean size) in rev-vdW-DF2, 0.33 (37%) in r²SCAN+rVV10, 0.18 (21%) in optB88-vdW and 0.27 (30%) in RPBE. These are too few for a pass.", "A lower arrangement may exist. A fragment that is no step's reactant has seldom had such a start.", "Of 161 random states and tops on covered faces, a search twice as long from another seed found one lower by over 0.1 eV for 29 (18%), by 1.12 eV at most, and only a higher one for 25. It found one for 1 of the 2 that had none.", "In 14 random cases with no spin in the narrower cells, VASP's r²SCAN+rVV10 gave the saddles' heights over their two ends within 0.008 eV of this program's on average (1.0% of their mean size), and 0.04 eV at worst."], "outcome": "The top is a saddle that was converged on DFT's forces, with a negative curvature along its mode. DFT relaxations from its two sides gave the structures before and after it. Those could stop at 0.05 eV/Å, so either may be a shelf and no true minimum.", "top_above_the_reactants_eV": {"covered": {"rev-vdW-DF2": 0.32, "r²SCAN+rVV10": 0.39, "optB88-vdW": 0.33, "RPBE": 0.36, "range": "0.07 eV, 20% of their mean size (0.07 eV without RPBE)"}, "clean": {"rev-vdW-DF2": 0.47, "r²SCAN+rVV10": 0.6, "optB88-vdW": 0.44, "RPBE": 0.38}}, "top_above_the_free_molecule_eV": {"covered": {"rev-vdW-DF2": -0.86, "r²SCAN+rVV10": -1.03, "optB88-vdW": -0.89, "RPBE": -0.09, "range": "0.94 eV, 131% of their mean size (0.17 eV without RPBE)", "signs": "agree"}, "clean": {"rev-vdW-DF2": -0.83, "r²SCAN+rVV10": -1.0, "optB88-vdW": -0.85, "RPBE": -0.14}}, "top_above_the_products_eV": {"covered": {"rev-vdW-DF2": 1.86, "r²SCAN+rVV10": 2.04, "optB88-vdW": 1.85, "RPBE": 1.78, "range": "0.26 eV, 14% of their mean size (0.19 eV without RPBE)"}, "clean": {"rev-vdW-DF2": 1.73, "r²SCAN+rVV10": 1.92, "optB88-vdW": 1.74, "RPBE": 1.72}}, "reaction_energy_eV": {"covered": {"rev-vdW-DF2": -1.54, "r²SCAN+rVV10": -1.65, "optB88-vdW": -1.52, "RPBE": -1.42, "range": "0.23 eV, 15% of their mean size (0.13 eV without RPBE)", "signs": "agree"}, "clean": {"rev-vdW-DF2": -1.26, "r²SCAN+rVV10": -1.32, "optB88-vdW": -1.31, "RPBE": -1.34}}, "rise_of_the_top_from_the_clean_face_eV": {"rev-vdW-DF2": -0.02, "r²SCAN+rVV10": -0.04, "optB88-vdW": -0.04, "RPBE": 0.05, "range": "0.09 eV, of values near zero (0.02 eV without RPBE)", "signs": "differ, but only by RPBE's"}, "rates": {"about": "By transition-state theory, at kT/h over the highest in free energy of the top and the two sides, with no tunnelling, diffusion or count of equivalent paths. Where two fragments meet, a constant is per site, and is to be multiplied by both coverages. The adsorbate's atoms vibrate harmonically on a rigid slab, with imaginary modes and those under 50 cm⁻¹ raised to that, which understates the entropy of what is loosely bound. They leave out the layer's own vibrations and the entropy of its arrangements.", "°C": [200, 300, 400], "forward": {"rev-vdW-DF2_zero_point_change_to_the_top_eV": -0.18, "rev-vdW-DF2_prefactor_over_the_top_at_300_°C_per_s": "4.9e+13", "log10_rate_constant_per_s": {"rev-vdW-DF2": [12.1, 12.4, 12.7], "r²SCAN+rVV10": [11.3, 11.8, 12.1], "optB88-vdW": [12.0, 12.4, 12.6], "RPBE": [11.6, 12.1, 12.4], "range": [0.8, 0.6, 0.6], "range_without_RPBE": [0.8, 0.6, 0.6]}}, "backward": {"rev-vdW-DF2_zero_point_change_to_the_top_eV": -0.08, "rev-vdW-DF2_prefactor_over_the_top_at_300_°C_per_s": "6.2e+13", "log10_rate_constant_per_s": {"rev-vdW-DF2": [-5.3, -1.9, 0.5], "r²SCAN+rVV10": [-7.2, -3.5, -0.8], "optB88-vdW": [-5.1, -1.7, 0.6], "RPBE": [-4.4, -1.1, 1.2], "range": [2.8, 2.4, 2.0], "range_without_RPBE": [2.1, 1.8, 1.4]}}, "from_the_gas": {"about": "Of an ideal gas that is trapped at every collision, and then either leaves or takes this step, on 15 sites a nm². It assumes a free way to where the path begins, which may be a ready hole in the layer, so the real chance may be orders of magnitude lower.", "collisions_per_site_and_s_at_10_Pa": [12000.0, 11000.0, 10000.0], "log10_chance_per_collision_if_the_way_in_is_free": {"rev-vdW-DF2": [0.0, 0.0, 0.0], "r²SCAN+rVV10": [0.0, 0.0, 0.0], "optB88-vdW": [0.0, 0.0, 0.0], "RPBE": [-0.9, -1.1, -1.3], "range": [0.9, 1.1, 1.3], "range_without_RPBE": [0.0, 0.0, 0.0]}}}, "in_rev-vdW-DF2": {"apart": {"HCOOH*": "O to 1 Ru (×2); C to 1 Ru", "H*": "H to 3 Ru", "HCOO*": "O to 1 Ru (×2)"}, "along_the_path": {"before": {"eV_against_the_top_on_the_structures_mesh": -0.24, "parting_O4–H5_Å": 1.03, "bonded": "O to 1 Ru"}, "top": {"eV_against_the_top_on_the_structures_mesh": 0.0, "parting_O4–H5_Å": 1.33, "bonded": "O to 1 Ru; H to 1 Ru"}, "after": {"eV_against_the_top_on_the_structures_mesh": -0.84, "parting_O4–H5_Å": 3.03, "bonded": "O to 2 Ru; H to 2 Ru"}}, "at_the_top": {"bonds_to_the_slab_Å": {"O1–Ru(s)": [2.11], "H5–Ru(s)": [1.88]}, "own_bonds_Å": {"O1–C2": 1.26, "C2–H3": 1.11, "C2–O4": 1.27}, "bader_charge_e": -0.38, "bader_charges_e": {"O1": -1.13, "C2": 1.57, "H3": 0.07, "O4": -1.08, "H5": 0.2}, "work_function_eV": {"the_layer_alone": 3.99, "with_it": 3.88}, "wavenumbers_cm-1": "1005i 49 53 76 194 289 305 616 689 868 961 1293 1320 1552 2930", "to_the_nearest_spectators_Å": ["O4–H(l) 2.58", "O4–H(l) 3.14", "O1–H(l) 3.68"], "structure_Å": "O1 0.00 0.00 1.90; C2 -0.24 -1.04 2.58; H3 -0.62 -0.88 3.61; O4 -0.08 -2.24 2.22; H5 0.48 -2.22 1.01; Ru(s) 0.63 -0.07 -0.11; Ru(s) 1.92 -2.43 -0.17; H(l) -0.36 -4.72 1.55; H(l) 2.55 -3.95 2.41; H(l) -3.60 0.68 1.57"}}, "notes": ["Some of the clean face's values are from a cell of another width."], "doubts": ["The barrier to getting through the layer from the gas has no estimate here, and may be what limits this step.", "Some of these results are doubtful; see the notes after them."], "notes_on_the_results": {"doubts": ["In rev-vdW-DF2 1 of 5 starts of HCOOH* on the clean face didn't stay as they were. The lowest of those became COOH* + H*, 0.36 eV below the given state, which may be short-lived."]}, "run_times": ["a search for a fragment's layers with the learned potential PET-MAD (200 atoms): 5,025 s on 16 vCPUs (AMD EPYC).", "anneals by molecular dynamics, and relaxations with a learned potential, and not DFT (130 atoms): 131 s on one shared H100.", "relaxations with a learned potential, and not DFT (130 atoms): 1 s on one shared H100.", "rev-vdW-DF2 relaxation of a slab in our DFT code, 4 runs (130 atoms): 871 to 1,435 s each on 16 vCPUs (AMD EPYC).", "rev-vdW-DF2 single point on a slab in our DFT code, with a search for lower electronic states, 3 runs (130 to 135 atoms): 138 to 1,494 s each on 16 vCPUs (AMD EPYC, Intel Xeon).", "a search for a fragment's poses with the learned potential PET-MAD (105 atoms): 786 s on 16 vCPUs (AMD EPYC).", "a search for a step's saddles with the learned potential PET-MAD, 2 runs (105 to 135 atoms): 2,265 to 2,304 s each on 16 vCPUs (Intel Xeon).", "a search for a fragment's poses among spectators with the learned potential PET-MAD (135 atoms): 718 s on 16 vCPUs (AMD EPYC).", "rev-vdW-DF2 search for a saddle and its ends in our DFT code, with the learned potential PET-MAD choosing the steps (135 atoms): 1,797 s on 16 vCPUs (AMD EPYC).", "r²SCAN+rVV10 single point on a slab in our DFT code, with a search for lower electronic states, 2 runs (130 to 135 atoms): 314 to 363 s each on 16 vCPUs (AMD EPYC).", "optB88-vdW single point on a slab in our DFT code, with a search for lower electronic states, 2 runs (130 to 135 atoms): 110 to 129 s each on 16 vCPUs (AMD EPYC).", "RPBE single point on a slab in our DFT code, with a search for lower electronic states, 2 runs (130 to 135 atoms): 72 to 96 s each on 16 vCPUs (AMD EPYC).", "rev-vdW-DF2 force constants of an adsorbate by finite differences in our DFT code (135 atoms): 1,280 s on 16 vCPUs (AMD EPYC)."]}